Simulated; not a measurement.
{"formula": "RhPt9Sn2", "space_group": "P4/mmm", "property": "orbital make-up of the electronic states", "method": {"name": "r²SCAN, with Löwdin's projections of the states", "program": "our DFT code", "known_error": "In our tests on 61 crystals, our DFT code and VASP agreed within 0.05 eV on a centre and 1 point on a share nine times in ten, but another choice of orbitals often changes a share by 10 to 60% of itself, and typically moves a centre by 0.1 eV, or by 0.3 for an early metal's d and 0.7 for a metal's p."}, "notes": ["Our DFT code projects the states on free atoms' orbitals, made orthogonal by Löwdin's method, and our own script averages over energy, so counts and shares are approximate.", "A shell's centre is the mean energy of the middle 80% of its filled states, over all its element's atoms, and its marks are the means around their 10% and 90% points. Its count includes its share of the bonds, so a formally empty shell has one too.", "Energies are from the Fermi level, and states are counted down to −12 eV, or −17 for Sn 5s and Sn 5p. A shell may have gaps between its marks, so its centre is a mean and needn't be a level. Weight in a distant band can pull a mark far out, and the centre too.", "Densities of states are of both spins, and are converged to about 5%, except beside narrow peaks and in dips. Those at the Fermi level are averaged over about 0.1 eV, so beside a steep edge they take in its tail.", "The rest of the states lies in shells that aren't named, such as most elements' outer s, or in no orbital, as between the atoms. Most metals' empty p shells aren't projected on, so their neighbours' counts and shares take in part of that weight.", "These states are calculated without spin–orbit coupling, which would split Pt 5d and Sn 5p.", "The remaining notes are on the crystal's structure and ground state.", "The magnetic orders were compared without spin–orbit coupling, which is strong on Rh, and can change which is lowest.", "r²SCAN can give a metal moments that are too large, or that the real one lacks, and can choose the wrong order."], "caution": "The crystal's structure or ground state is in some doubt; see the notes after the results.", "values": {"filled_shells": {"Rh 4d": {"electrons_per_atom": 8.1, "centre_eV": -2.78, "lower_mark_eV": -5.7, "upper_mark_eV": -0.5}, "Pt 5d": {"electrons_per_atom": 9.0, "centre_eV": -3.46, "lower_mark_eV": -5.9, "upper_mark_eV": -1.0}, "Sn 5s": {"electrons_per_atom": 1.4, "centre_eV": -8.44, "lower_mark_eV": -10.8, "upper_mark_eV": -1.5}, "Sn 5p": {"electrons_per_atom": 2.5, "centre_eV": -5.36, "lower_mark_eV": -7.8, "upper_mark_eV": -2.0}}, "states_at_the_fermi_level_per_eV_per_atom": 0.9, "mean_states_per_eV_per_atom_in_ranges_from_the_fermi_level": {"−1.5 to 0 eV": 0.91, "−0.3 to 0 eV": 0.89, "0 to 0.3 eV": 0.74, "0 to 1.5 eV": 0.47}, "shares_at_the_fermi_level_percent": {"Pt 5d": 70, "Rh 4d": 19, "Sn 5p": 3, "Sn 5s": 2, "the rest": 6}, "states_at_the_fermi_level_per_eV_per_atom_of_its_element": {"Rh 4d": 2.0, "Pt 5d": 0.84, "Sn 5s": 0.11, "Sn 5p": 0.16}}, "structure": {"cell": {"a": 3.985, "c": 12.022}, "sites": [["Rh", "1a", 0, 0, 0], ["Pt", "1c", 0.5, 0.5, 0], ["Pt", "2e", 0, 0.5, 0.5], ["Pt", "2h", 0.5, 0.5, 0.3314], ["Pt", "4i", 0, 0.5, 0.161], ["Sn", "2g", 0, 0, 0.3284]], "relaxed_in": "r²SCAN", "starting_structure": "a calculated one from the Alexandria database"}, "ground_state": {"method": "r²SCAN", "program": "our DFT code", "energy_above_hull_meV_per_atom": 46, "magnetic_order": "ferromagnetic", "kind_of_order_is_decided_in_this_method": false}, "notes_on_the_results": {"notes": ["Within 1.5 eV of the Fermi level the density of states, per eV and atom and averaged over about 0.1 eV, is highest (1.24) at the lower end of that range. Within 1.5 eV of the Fermi level it is lowest (0.22) at +0.80 eV.", "The remaining notes are on the crystal's structure and ground state.", "The magnetic order is undecided, since the lowest states are too close to rank with confidence."]}, "run_times": {"this_property": ["Our DFT code, r²SCAN single point with density of states, 2 runs (12 atoms, 1,734-point k-mesh for the density of states, spin-polarised): 29 s (243 k-points) and 75 s (980 k-points) on 16 vCPUs (AMD EPYC)."]}}